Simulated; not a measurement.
{"formula": "SrAuZn2Si", "space_group": "Imm2", "property": "Bader charges", "method": {"name": "r²SCAN, with Bader's analysis of the density", "program": "our DFT code", "known_error": "In our tests on over 100 crystals, our DFT code's and VASP's mean charges of an element differed by 0.01 e in the median, and by about 0.3 e at most, in perchlorates, where our DFT code's match a calculation with all the electrons."}, "notes": ["Sites are numbered by element in the order of the structure's list, and are given only where an element's atoms differ by 0.05 e or more.", "A Bader charge is not an oxidation state: in a salt it's usually smaller, and in an alloy it also counts how the atoms share the space.", "Our own script averages the atoms' charges, and gives any maximum of the density on a bond between two like atoms of a non-metal or metalloid to those atoms.", "Electrons between the atoms, as in an electride, count as an atom's unless the density has a maximum there.", "The values leave out spin–orbit coupling."], "values": {"mean_charges_e": {"Sr": 1.39, "Au": -1.04, "Zn": -0.03, "Si": -0.3}, "charges_of_unlike_sites_e": {"Zn1": -0.09, "Zn2": 0.04}, "mean_basin_volumes_Å3": {"Sr": 18.4, "Au": 25.7, "Zn": 17.4, "Si": 20.4}}, "structure": {"cell": {"a": 4.316, "b": 4.386, "c": 10.48}, "sites": [["Sr", "2a", 0, 0, 0], ["Au", "2b", 0, 0.5, 0.2572], ["Zn", "2a", 0, 0, 0.612], ["Zn", "2b", 0, 0.5, 0.7514], ["Si", "2a", 0, 0, 0.3765]], "relaxed_in": "r²SCAN", "starting_structure": "a calculated one from the Alexandria database"}, "ground_state": {"method": "r²SCAN", "program": "our DFT code", "energy_above_hull_meV_per_atom": 63, "magnetic_order": "none"}, "run_times": {"this_property": ["Our DFT code, r²SCAN single point with Bader charges (5 atoms, 864 k-points): 35 s on 4 vCPUs (Intel Xeon)."]}}